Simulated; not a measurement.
{"formula": "CrMn2", "space_group": "P-3m1", "property": "Bader charges", "method": {"name": "r²SCAN, with Bader's analysis of the density", "program": "our DFT code", "known_error": "In our tests on over 100 crystals, our DFT code's and VASP's mean charges of an element differed by 0.01 e in the median, and by about 0.3 e at most, in perchlorates, where our DFT code's match a calculation with all the electrons."}, "notes": ["A Bader charge is not an oxidation state: in a salt it's usually smaller, and in an alloy it also counts how the atoms share the space.", "Our own script averages the atoms' charges, and gives any maximum of the density on a bond between two like atoms of a non-metal or metalloid to those atoms.", "Electrons between the atoms, as in an electride, count as an atom's unless the density has a maximum there.", "The remaining notes are on the crystal's structure and ground state.", "r²SCAN puts the magnetic metals Cr, Fe and Co too low in energy beside many of their compounds, so one that has been made can seem unstable, most of all where that element is among its competing phases.", "r²SCAN can give a metal moments that are too large, or that the real one lacks, and can choose the wrong order.", "r²SCAN's large moments on Cr or Mn made several metals' volumes over 5% too large in our tests."], "caution": "The crystal's structure or ground state is in some doubt; see the notes after the results.", "values": {"mean_charges_e": {"Cr": 0.07, "Mn": -0.03}, "mean_basin_volumes_Å3": {"Cr": 14.4, "Mn": 14.6}}, "structure": {"cell": {"a": 4.346, "c": 2.669}, "sites": [["Cr", "1a", 0, 0, 0], ["Mn", "2d", "1/3", "2/3", 0.328]], "relaxed_in": "r²SCAN", "starting_structure": "a calculated one from the Alexandria database"}, "ground_state": {"method": "r²SCAN", "program": "our DFT code", "energy_above_hull_meV_per_atom": 29, "magnetic_order": "antiferromagnetic"}, "notes_on_the_results": {"notes": ["The remaining notes are on the crystal's structure and ground state.", "Against the structure on which the magnetic orders were first compared, the lowest one's relaxation strains the crystal by up to 3.6% and shifts atoms by up to 0.08 Å."]}, "run_times": {"this_property": ["Our DFT code, r²SCAN single point with Bader charges (6 atoms, 1,152 k-points, spin-polarised): 89 s on 4 vCPUs (Intel Xeon)."]}}